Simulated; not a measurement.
{"formula": "AgNiO(AsO4)", "space_group": "P-1", "property": "band gap", "method": {"name": "HSE06, without phonons or spin–orbit coupling", "program": "dft", "known_error": "In our tests on 44 magnetic insulators of 3d metals, HSE06 missed the measured gap, mostly an edge of absorption, by 0.7 eV on average, and was usually too wide."}, "notes": ["Whether the gap is direct is judged in the zone of the magnetic cell, which is twice as large as the crystal's primitive cell and folds its bands.", "HSE06 can hold up moments and open a false gap in a compound that is really a metal, as many with one d electron or a mixed valence are.", "The remaining notes are on the crystal's structure and ground state.", "r²SCAN+U can choose the wrong magnetic order, or give one to a crystal that really has none."], "values": {"band_gap_eV": 1.82, "gap_type": "indirect", "least_direct_gap_eV": 1.94, "sizes_of_the_largest_moments_within_atomic_spheres_μB": {"Ni": 1.2, "Ag": 0.47, "O": 0.15}}, "structure": {"cell": {"a": 5.02, "b": 6.524, "c": 6.723, "alpha": 109.74, "beta": 99.63, "gamma": 105.07}, "sites": [["Ag", "2i", 0.107, 0.0437, 0.2701], ["Ni", "2i", 0.3383, 0.7519, 0.8725], ["As", "2i", 0.3264, 0.6044, 0.3062], ["O", "2i", 0.0612, 0.3733, 0.3008], ["O", "2i", 0.186, 0.7241, 0.1451], ["O", "2i", 0.2901, 0.0449, 0.9511], ["O", "2i", 0.3946, 0.459, 0.7708], ["O", "2i", 0.4433, 0.7982, 0.5741]], "relaxed_in": "r²SCAN+U (U = 2.4 eV on Ni)", "starting_structure": "a calculated one from the Open Quantum Materials Database"}, "ground_state": {"method": "r²SCAN+U", "program": "dft", "energy_above_hull_meV_per_atom": 120, "band_gap_eV": 0.48, "magnetic_order": "antiferromagnetic"}, "run_times": {"this_property": ["HSE06 single point with band energies (32 atoms, 24 k-points, bands at 7 k-points, spin-polarised): 3.4 min on 16 vCPUs (AMD EPYC)."]}}